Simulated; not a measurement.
{"subject": "Diffusion of Mo along the Σ9 (221)[1-10] symmetric tilt boundary of Ir (fcc)", "series": ["Solutes and the host's own atoms diffusing along the Σ9 (221)[1-10] symmetric tilt boundary of Ir (fcc), in which the moving element changes", "Diffusion of Mo along grain boundaries of Ir (fcc), in which the boundary changes", "Diffusion of Mo along the Σ9 (221)[1-10] symmetric tilt boundary of metals, in which the host changes"], "method": "Plane-wave PAW r²SCAN, at a cutoff of 570 eV, with no spin–orbit coupling, zero-point energy, tunnelling or entropy. The periodic cell has 152 sites and one defect, 9.8 Å from its images. Its size is fixed, as are the atoms at its second boundary, 12.5 Å away. The perfect crystal's cell has 108 sites, and meshes that are about as dense. A learned potential proposed the defect's forms and the hops between them, some of several atoms at once, within about 4.5 Å of the boundary. An optimiser of ours then relaxed on r²SCAN's forces the forms that might be lowest, and the forms and saddles of the lowest routes, aiming at 0.03 eV/Å, on 4 k-points and with a Gaussian smearing of 0.25 eV. Those runs had no spin. It passed by those of the host's hops that the potential, corrected by the case's DFT results, put about 0.3 eV or more under their route's top. Hops in which atoms pass from site to site in a ring round the cell were left out. Each relaxed hop was traced from end to end, in steps that move no atom by more than about 1 Å, so a short one may have no points but its ends and its top. No frequencies were calculated. Each energy is a single point on 28 k-points, with a search for lower electronic states, extrapolated from a smearing of 0.15 eV. There the program solves a few k-points and interpolates to the rest, and the search's trials take a coarser mesh. The other methods are such single points on r²SCAN's deciding structures, on 28 k-points, scaled to their own volume of Ir: PBEsol (330 eV, lengths × 0.9959) and RPBE (330 eV, lengths × 1.011). Lengths, charges and moments are r²SCAN's. A route is a chain of hops that carries Mo on without end, at least partly along the named direction, and its migration barrier is its highest point over that defect's lowest form. A guest and its vacancy or extra atom travel together, within about half the cell's width, so routes on which they part are left out. Each activation energy counts from the lowest state in its own cell, so where the boundary binds the mover it can have a higher one than the crystal and still carry more. An activation energy adds the cost of forming that defect from the lowest state of Mo in the same cell, with the host's atoms taken from or given to the perfect crystal.", "known_errors": "In random cases without a gap, a second search, twice as hard and on another potential, changed the easiest direction's value by 0.03 eV on average (2% of the mean value), and by over 0.1 eV in 4 of 32, and the other direction's by 0.02 eV on average (1% of the mean value), and by over 0.1 eV in 3 of 32. In tests, mostly of metals' grain boundaries, a new search in a cell of about twice the area changed the easiest direction's value by 0.15 eV on average (8% of the mean value), and by over 0.1 eV in 7 of 12, and the other direction's by 0.13 eV on average (6% of the mean value), and by over 0.1 eV in 3 of 11. One ordered boundary or interface at 0 K isn't a real one, which is more disordered and has many routes.", "lab_check": "This sort missed its lab check, of activation energies in metals. Differences between guests in one metal were off by 0.41 eV, or 148% of their measured size. Differences between metals' self-diffusion were off by 0.50 eV, or 54% of their measured size. Most guests' measurements are of the triple product, which includes segregation, and were compared with the route's top over the guest in the perfect crystal. The median of three of our higher-energy boundaries stood for a polycrystal. Each was taken in its easiest direction, though a real polycrystal needs the harder ones too.", "clean_boundary": {"method": "r²SCAN", "crystal": "fcc", "sigma": 9, "disorientation_deg": 38.94, "energy_J_m2": 1.286, "excess_volume_A": 0.3, "work_of_separation_J_m2": 4.45, "roomiest_hole_radius_A": 2.12, "roomiest_hole_radius_in_the_bulk_A": 1.92, "repeat_in_coincidence_cells": 1, "found_by": "A search of 1,811 trials on interatomic potentials, ranked by the learned PET-MAD, varied the grains' slide, the boundary's number of atoms and its repeat, at the crystal's composition. r²SCAN relaxed the lowest candidates, and this is the lowest of those that ended soundly, or the simplest that ties with it."}, "in_the_perfect_crystal": [{"defect": "Mo on a site", "searched": {"PET-MAD": {"starts": 5, "forms": 1}, "r²SCAN": {"forms": 1}}, "forms": [{"form": "A", "Mo": {"neighbours_A": {"Ir": [2.7, 2.7, 2.7, 2.7, 2.7, 2.7, 2.7, 2.7, 2.7, 2.7, 2.7, 2.71]}, "next_atom_beyond_those_A": 3.84, "Voronoi_volume_A3": 14.0, "from_the_nearest_Ir_site_A": 0.0, "Bader_charge_e": 1.23}, "over_the_lowest_form_eV": {"r²SCAN": 0.0}}], "lowest_form_over_the_lowest_state_of_Mo_here_eV": {"r²SCAN": 0.0, "PBEsol": 0.0, "RPBE": 0.0}}, {"defect": "Mo in place of Ir, with one Ir vacancy", "searched": {"PET-MAD": {"starts": 20, "forms": 6, "paths": 12}, "r²SCAN": {"forms": 4, "paths": 2}}, "forms": [{"form": "A", "Mo": {"neighbours_A": {"Ir": [2.68, 2.68, 2.68, 2.68, 2.71, 2.71, 2.71, 2.72, 2.72, 2.72, 2.72, 2.76]}, "next_atom_beyond_those_A": 3.82, "Voronoi_volume_A3": 14.0, "from_the_nearest_Ir_site_A": 0.04, "Bader_charge_e": 1.24}, "emptiest_Ir_site_before_it_was_emptied": {"neighbours_A": {"Ir": [2.72, 2.72, 2.72, 2.72, 2.72, 2.72, 2.72, 2.72, 2.72, 2.72, 2.72, 2.72]}, "next_atom_beyond_those_A": 3.84, "Voronoi_volume_A3": 14.2}, "nearest_atom_to_that_site_now_A": 2.68, "Mo_to_that_A": 5.39, "over_the_lowest_form_eV": {"r²SCAN": 0.0}}, {"form": "B", "Mo": {"neighbours_A": {"Ir": [2.7, 2.7, 2.7, 2.7, 2.7, 2.7, 2.7, 2.71, 2.71, 2.71, 2.71, 2.71]}, "next_atom_beyond_those_A": 3.84, "Voronoi_volume_A3": 14.0, "from_the_nearest_Ir_site_A": 0.0, "Bader_charge_e": 1.23}, "emptiest_Ir_site_before_it_was_emptied": {"neighbours_A": {"Ir": [2.72, 2.72, 2.72, 2.72, 2.72, 2.72, 2.72, 2.72, 2.72, 2.72, 2.72, 2.72]}, "next_atom_beyond_those_A": 3.84, "Voronoi_volume_A3": 14.2}, "nearest_atom_to_that_site_now_A": 2.66, "Mo_to_that_A": 7.19, "over_the_lowest_form_eV": {"r²SCAN": 0.05}}, {"form": "C", "Mo": {"neighbours_A": {"Ir": [2.66, 2.66, 2.66, 2.66, 2.69, 2.69, 2.71, 2.73, 2.73, 2.73, 2.73]}, "next_atom_beyond_those_A": 3.77, "Voronoi_volume_A3": 15.0, "from_the_nearest_Ir_site_A": 0.05, "Bader_charge_e": 1.23}, "emptiest_Ir_site_before_it_was_emptied": {"neighbours_A": {"Ir": [2.72, 2.72, 2.72, 2.72, 2.72, 2.72, 2.72, 2.72, 2.72, 2.72, 2.72, 2.72]}, "next_atom_beyond_those_A": 3.84, "Voronoi_volume_A3": 14.2}, "nearest_atom_to_that_site_now_A": 2.67, "Mo_to_that_A": 2.67, "over_the_lowest_form_eV": {"r²SCAN": 0.25}}], "lowest_form_over_the_lowest_state_of_Mo_here_eV": {"r²SCAN": 1.59, "PBEsol": 1.84, "RPBE": 1.51}, "main_hops": [{"hop": 1, "between_forms": ["C", "C"], "atoms_that_move_A": [["Mo", 2.61]], "Mo_at_the_top": {"neighbours_A": {"Ir": [2.46, 2.46, 2.46, 2.46, 2.94, 2.95, 2.95, 2.95]}, "next_atom_beyond_those_A": 3.58, "Voronoi_volume_A3": 17.7, "Bader_charge_e": 1.22, "moment_muB": 0.59}, "top_over_its_two_ends_eV": {"r²SCAN": [2.79, 2.79]}, "top_over_the_lowest_form_eV": {"r²SCAN": 3.04}}], "lowest_route_in_any_direction": {"hops_in_a_repeat": 5, "repeat_A": 2.72, "highest_hop": 1, "migration_barrier_eV": {"r²SCAN": 3.04, "PBEsol": 3.13, "RPBE": 2.86}}}, {"defect": "Mo as an interstitial, or on a site beside an interstitial Ir atom", "not_calculated": "The learned potential put this defect's forms, and any routes that it found, over 1 eV above another's."}], "at_the_boundary": [{"defect": "Mo on a site", "searched": {"PET-MAD": {"starts": 23, "forms": 7}, "r²SCAN": {"forms": 3}}, "forms": [{"form": "A", "Mo": {"height_A": 3.61, "neighbours_A": {"Ir": [2.63, 2.69, 2.69, 2.7, 2.7, 2.71, 2.71, 2.71, 2.71, 2.75, 2.75, 2.76]}, "next_atom_beyond_those_A": 3.78, "Voronoi_volume_A3": 14.0, "from_the_nearest_Ir_site_A": 0.07, "Bader_charge_e": 1.25}, "over_the_lowest_form_eV": {"r²SCAN": 0.0}}], "lowest_form_over_the_lowest_state_of_Mo_here_eV": {"r²SCAN": 0.0, "PBEsol": 0.0, "RPBE": 0.0}}, {"defect": "Mo in place of Ir, with one Ir vacancy", "searched": {"PET-MAD": {"starts": 176, "forms": 174, "paths": 455}, "r²SCAN": {"forms": 20, "paths": 11, "further_tops_looked_at": 5}}, "forms": [{"form": "A", "Mo": {"height_A": 3.63, "neighbours_A": {"Ir": [2.63, 2.69, 2.69, 2.71, 2.71, 2.71, 2.72, 2.73, 2.74, 2.74, 2.75, 2.75]}, "next_atom_beyond_those_A": 3.78, "Voronoi_volume_A3": 14.2, "from_the_nearest_Ir_site_A": 0.06, "Bader_charge_e": 1.28}, "emptiest_Ir_site_before_it_was_emptied": {"height_A": 3.68, "neighbours_A": {"Ir": [2.68, 2.71, 2.71, 2.71, 2.71, 2.71, 2.72, 2.72, 2.72, 2.72, 2.76, 2.76]}, "next_atom_beyond_those_A": 3.82, "Voronoi_volume_A3": 14.2}, "nearest_atom_to_that_site_now_A": 2.62, "Mo_to_that_A": 5.44, "over_the_lowest_form_eV": {"r²SCAN": 0.0}}, {"form": "B", "Mo": {"height_A": 1.04, "neighbours_A": {"Ir": [2.54, 2.54, 2.58, 2.65, 2.68, 2.74, 2.76, 2.89, 2.92, 3.15]}, "next_atom_beyond_those_A": 3.68, "Voronoi_volume_A3": 16.7, "from_the_nearest_Ir_site_A": 0.18, "Bader_charge_e": 1.21}, "emptiest_Ir_site_before_it_was_emptied": {"height_A": 1.17, "neighbours_A": {"Ir": [2.56, 2.64, 2.64, 2.68, 2.68, 2.68, 2.72, 2.72, 2.76, 2.76]}, "next_atom_beyond_those_A": 3.37, "Voronoi_volume_A3": 15.4}, "nearest_atom_to_that_site_now_A": 2.5, "Mo_to_that_A": 2.7, "over_the_lowest_form_eV": {"r²SCAN": 0.41}}, {"form": "C", "Mo": {"height_A": 0.53, "neighbours_A": {"Ir": [2.57, 2.57, 2.59, 2.61, 2.61, 2.68, 2.68, 2.77, 2.84]}, "next_atom_beyond_those_A": 3.69, "Voronoi_volume_A3": 16.2, "from_the_nearest_Ir_site_A": 0.15, "Bader_charge_e": 1.18}, "emptiest_Ir_site_before_it_was_emptied": {"height_A": 1.17, "neighbours_A": {"Ir": [2.56, 2.64, 2.64, 2.68, 2.68, 2.68, 2.72, 2.72, 2.76, 2.76]}, "next_atom_beyond_those_A": 3.37, "Voronoi_volume_A3": 15.4}, "nearest_atom_to_that_site_now_A": 2.49, "Mo_to_that_A": 2.51, "over_the_lowest_form_eV": {"r²SCAN": 0.89}}, {"form": "D", "Mo": {"height_A": 0.89, "neighbours_A": {"Ir": [2.53, 2.58, 2.66, 2.67, 2.74, 2.82, 2.86, 2.97, 2.98, 2.99]}, "next_atom_beyond_those_A": 3.56, "Voronoi_volume_A3": 17.0, "from_the_nearest_Ir_site_A": 0.38, "Bader_charge_e": 1.2}, "emptiest_Ir_site_before_it_was_emptied": {"height_A": 0.55, "neighbours_A": {"Ir": [2.56, 2.64, 2.64, 2.65, 2.68, 2.68, 2.7, 2.7, 2.72, 2.72]}, "next_atom_beyond_those_A": 3.73, "Voronoi_volume_A3": 14.9}, "nearest_atom_to_that_site_now_A": 1.7, "Mo_to_that_A": 2.35, "host_atoms_well_off_their_sites": 1, "over_the_lowest_form_eV": {"r²SCAN": 1.18}}, {"form": "E", "Mo": {"height_A": 0.55, "neighbours_A": {"Ir": [2.56, 2.59, 2.59, 2.61, 2.68, 2.7, 2.71, 2.8, 2.83]}, "next_atom_beyond_those_A": 3.25, "Voronoi_volume_A3": 15.9, "from_the_nearest_Ir_site_A": 0.18, "Bader_charge_e": 1.18}, "emptiest_Ir_site_before_it_was_emptied": {"height_A": 1.17, "neighbours_A": {"Ir": [2.56, 2.64, 2.64, 2.68, 2.68, 2.68, 2.72, 2.72, 2.76, 2.76]}, "next_atom_beyond_those_A": 3.37, "Voronoi_volume_A3": 15.4}, "nearest_atom_to_that_site_now_A": 1.56, "Mo_to_that_A": 4.51, "host_atoms_well_off_their_sites": 1, "over_the_lowest_form_eV": {"r²SCAN": 1.93}}], "lowest_form_over_the_lowest_state_of_Mo_here_eV": {"r²SCAN": 1.26, "PBEsol": 1.58, "RPBE": 1.23}, "main_hops": [{"hop": 1, "between_forms": ["one that isn't listed", "one that isn't listed"], "atoms_that_move_A": [["Ir", 1.58]], "Ir_at_the_top": {"height_A": 0.58, "neighbours_A": {"Ir": [2.44, 2.48, 2.69, 2.71, 2.8, 2.96, 2.96, 2.98]}, "next_atom_beyond_those_A": 3.32, "Voronoi_volume_A3": 18.6, "Bader_charge_e": 0.07}, "top_over_the_lowest_form_eV": {"r²SCAN": 1.84}}, {"hop": 2, "between_forms": ["one that isn't listed", "one that isn't listed"], "atoms_that_move_A": [["Ir", 2.48], ["Ir", 1.04]], "Ir_at_the_top": {"height_A": 0.33, "neighbours_A": {"Ir": [2.43, 2.51, 2.57, 2.63, 2.65, 2.67]}, "next_atom_beyond_those_A": 3.08, "Voronoi_volume_A3": 17.2, "Bader_charge_e": 0.02}, "top_over_the_lowest_form_eV": {"r²SCAN": 1.85}}, {"hop": 3, "between_forms": ["B", "B"], "atoms_that_move_A": [["Mo", 2.67]], "Mo_at_the_top": {"height_A": 0.57, "neighbours_A": {"Ir": [2.42, 2.49, 2.65, 2.69, 2.69, 2.96, 3.03]}, "next_atom_beyond_those_A": 3.14, "Voronoi_volume_A3": 18.5, "Bader_charge_e": 1.22}, "top_over_its_two_ends_eV": {"r²SCAN": [1.5, 1.5]}, "top_over_the_lowest_form_eV": {"r²SCAN": 1.91}}, {"hop": 4, "between_forms": ["D", "C"], "atoms_that_move_A": [["Mo", 2.21], ["Ir", 1.02]], "Mo_at_the_top": {"height_A": 0.33, "neighbours_A": {"Ir": [2.44, 2.51, 2.59, 2.63, 2.67, 2.67]}, "next_atom_beyond_those_A": 3.06, "Voronoi_volume_A3": 17.2, "Bader_charge_e": 1.2}, "top_over_its_two_ends_eV": {"r²SCAN": [0.87, 1.16]}, "top_over_the_lowest_form_eV": {"r²SCAN": 2.05}}, {"hop": 5, "between_forms": ["E", "C"], "atoms_that_move_A": [["Ir", 1.56]], "Ir_at_the_top": {"height_A": 0.64, "neighbours_A": {"Ir": [2.45, 2.48, 2.67, 2.68, 2.85, 2.94, 2.99, 3.05]}, "next_atom_beyond_those_A": 3.24, "Voronoi_volume_A3": 18.5, "Bader_charge_e": 0.07}, "top_over_its_two_ends_eV": {"r²SCAN": [0.32, 1.36]}, "top_over_the_lowest_form_eV": {"r²SCAN": 2.25}}], "lowest_route_along_[1-10]": {"hops_in_a_repeat": 7, "repeat_A": {"[1-10]": 2.72, "[11-4]": 0.0}, "highest_hop": 3, "migration_barrier_eV": {"r²SCAN": 1.91, "PBEsol": 1.81, "RPBE": 1.75}}, "lowest_route_along_[11-4]": {"hops_in_a_repeat": 36, "repeat_A": {"[1-10]": 2.72, "[11-4]": 8.16}, "highest_hop": 5, "migration_barrier_eV": {"r²SCAN": 2.25, "PBEsol": 2.14, "RPBE": 2.03}}}, {"defect": "Mo as an interstitial, or on a site beside an interstitial Ir atom", "searched": {"PET-MAD": {"starts": 152, "forms": 38, "paths": 776}, "r²SCAN": {"forms": 14, "paths": 7, "further_tops_looked_at": 11}}, "forms": [{"form": "A", "Mo": {"height_A": 3.64, "neighbours_A": {"Ir": [2.64, 2.68, 2.68, 2.69, 2.69, 2.7, 2.7, 2.7, 2.71, 2.76, 2.77, 2.77]}, "next_atom_beyond_those_A": 3.76, "Voronoi_volume_A3": 14.0, "from_the_nearest_Ir_site_A": 0.04, "Bader_charge_e": 1.25}, "Ir_atom_farthest_off_a_site": {"height_A": 0.35, "neighbours_A": {"Ir": [2.38, 2.38, 2.42, 2.48, 2.56, 2.56, 2.6, 2.6]}, "next_atom_beyond_those_A": 3.39, "Voronoi_volume_A3": 13.3, "from_the_nearest_Ir_site_A": 2.06}, "Mo_to_that_A": 6.24, "host_atoms_well_off_their_sites": 1, "over_the_lowest_form_eV": {"r²SCAN": 0.0}}, {"form": "B", "Mo": {"height_A": 3.72, "neighbours_A": {"Ir": [2.52, 2.67, 2.67, 2.69, 2.71, 2.71, 2.71, 2.71, 2.72, 2.73, 2.77, 2.77]}, "next_atom_beyond_those_A": 3.81, "Voronoi_volume_A3": 13.8, "from_the_nearest_Ir_site_A": 0.07, "Bader_charge_e": 1.24}, "Ir_atom_farthest_off_a_site": {"height_A": 0.37, "neighbours_A": {"Ir": [2.37, 2.4, 2.41, 2.48, 2.54, 2.57, 2.58, 2.61]}, "next_atom_beyond_those_A": 3.4, "Voronoi_volume_A3": 13.4, "from_the_nearest_Ir_site_A": 2.03}, "Mo_to_that_A": 4.5, "host_atoms_well_off_their_sites": 1, "over_the_lowest_form_eV": {"r²SCAN": 0.08}}, {"form": "C", "Mo": {"height_A": 1.15, "neighbours_A": {"Ir": [2.39, 2.56, 2.56, 2.62, 2.62, 2.74, 2.74, 2.74, 2.87, 2.87, 3.19]}, "next_atom_beyond_those_A": 3.65, "Voronoi_volume_A3": 14.6, "from_the_nearest_Ir_site_A": 0.19, "Bader_charge_e": 1.23}, "Ir_atom_farthest_off_a_site": {"height_A": 0.37, "neighbours_A": {"Ir": [2.39, 2.39, 2.42, 2.48, 2.55, 2.56, 2.6, 2.6]}, "next_atom_beyond_those_A": 3.41, "Voronoi_volume_A3": 13.4, "from_the_nearest_Ir_site_A": 2.06}, "Mo_to_that_A": 4.07, "host_atoms_well_off_their_sites": 1, "over_the_lowest_form_eV": {"r²SCAN": 0.19}}, {"form": "D", "Mo": {"height_A": 1.68, "neighbours_A": {"Ir": [2.62, 2.63, 2.63, 2.65, 2.68, 2.72, 2.73, 2.78, 2.8, 2.85, 2.88]}, "next_atom_beyond_those_A": 3.29, "Voronoi_volume_A3": 15.1, "from_the_nearest_Ir_site_A": 0.13, "Bader_charge_e": 1.21}, "Ir_atom_farthest_off_a_site": {"height_A": 0.36, "neighbours_A": {"Ir": [2.38, 2.39, 2.42, 2.48, 2.56, 2.57, 2.6, 2.6]}, "next_atom_beyond_those_A": 3.4, "Voronoi_volume_A3": 13.4, "from_the_nearest_Ir_site_A": 2.05}, "Mo_to_that_A": 4.38, "host_atoms_well_off_their_sites": 1, "over_the_lowest_form_eV": {"r²SCAN": 0.22}}, {"form": "E", "Mo": {"height_A": 0.31, "neighbours_A": {"Ir": [2.36, 2.37, 2.41, 2.48, 2.58, 2.58, 2.6, 2.61]}, "next_atom_beyond_those_A": 3.36, "Voronoi_volume_A3": 13.3, "from_the_nearest_Ir_site_A": 2.02, "Bader_charge_e": 1.21}, "over_the_lowest_form_eV": {"r²SCAN": 0.6}}, {"form": "F", "Mo": {"height_A": 0.32, "neighbours_A": {"Ir": [2.36, 2.37, 2.41, 2.48, 2.57, 2.58, 2.6, 2.6]}, "next_atom_beyond_those_A": 3.35, "Voronoi_volume_A3": 13.3, "from_the_nearest_Ir_site_A": 2.02, "Bader_charge_e": 1.2}, "over_the_lowest_form_eV": {"r²SCAN": 0.61}}], "lowest_form_over_the_lowest_state_of_Mo_here_eV": {"r²SCAN": 2.76, "PBEsol": 2.91, "RPBE": 2.54}, "main_hops": [{"hop": 1, "between_forms": ["E", "C"], "atoms_that_move_A": [["Ir", 2.44], ["Ir", 2.38], ["Mo", 2.0]], "Mo_at_the_top": {"height_A": 0.75, "neighbours_A": {"Ir": [2.51, 2.55, 2.55, 2.58, 2.69, 2.79, 2.8, 2.8, 2.87, 3.05]}, "next_atom_beyond_those_A": 3.28, "Voronoi_volume_A3": 15.5, "Bader_charge_e": 1.24}, "top_over_its_two_ends_eV": {"r²SCAN": [1.11, 1.51]}, "top_over_the_lowest_form_eV": {"r²SCAN": 1.71}}, {"hop": 2, "between_forms": ["one that isn't listed", "one that isn't listed"], "atoms_that_move_A": [["Mo", 2.57], ["Ir", 2.42], ["Ir", 2.21]], "Mo_at_the_top": {"height_A": 1.65, "neighbours_A": {"Ir": [2.39, 2.42, 2.44, 2.45, 2.67, 2.67, 2.78, 2.85, 2.94]}, "next_atom_beyond_those_A": 3.15, "Voronoi_volume_A3": 14.1, "Bader_charge_e": 1.2}, "top_over_the_lowest_form_eV": {"r²SCAN": 2.18}}, {"hop": 3, "between_forms": ["F", "D"], "atoms_that_move_A": [["Ir", 2.45], ["Mo", 2.37], ["Ir", 2.14]], "Mo_at_the_top": {"height_A": 1.07, "neighbours_A": {"Ir": [2.38, 2.41, 2.45, 2.5, 2.63, 2.66, 2.76, 2.81]}, "next_atom_beyond_those_A": 3.21, "Voronoi_volume_A3": 14.5, "Bader_charge_e": 1.21}, "top_over_its_two_ends_eV": {"r²SCAN": [1.6, 1.99]}, "top_over_the_lowest_form_eV": {"r²SCAN": 2.2}}], "lowest_route_along_[1-10]": {"hops_in_a_repeat": 3, "repeat_A": {"[1-10]": 2.72, "[11-4]": 0.0}, "highest_hop": 1, "migration_barrier_eV": {"r²SCAN": 1.71, "PBEsol": 1.73, "RPBE": 1.57}}, "lowest_route_along_[11-4]": {"hops_in_a_repeat": 12, "repeat_A": {"[1-10]": 2.72, "[11-4]": 8.16}, "highest_hop": 3, "migration_barrier_eV": {"r²SCAN": 2.2, "PBEsol": 2.26, "RPBE": 2.04}}}], "result": {"in the perfect crystal": {"carried_in_r²SCAN_by": "Mo in place of Ir, with one Ir vacancy", "activation_energy_eV": {"r²SCAN": 4.63, "PBEsol": 4.96, "RPBE": 4.37}}, "along [1-10]": {"carried_in_r²SCAN_by": "Mo in place of Ir, with one Ir vacancy", "activation_energy_eV": {"r²SCAN": 3.18, "PBEsol": 3.38, "RPBE": 2.98}}, "along [11-4]": {"carried_in_r²SCAN_by": "Mo in place of Ir, with one Ir vacancy", "activation_energy_eV": {"r²SCAN": 3.51, "PBEsol": 3.71, "RPBE": 3.26}}, "segregation_energy_eV_negative_if_bound": {"r²SCAN": -0.2, "PBEsol": -0.19, "RPBE": -0.18}, "easiest_top_over_the_lowest_state_in_the_perfect_crystal_eV": {"r²SCAN": 2.98, "PBEsol": 3.19, "RPBE": 2.81}, "easiest_direction_less_the_perfect_crystal_eV": {"r²SCAN": -1.45, "PBEsol": -1.58, "RPBE": -1.39}, "agreement": "The methods agree on the sign. In r²SCAN, PBEsol and RPBE the activation energy is lower along the boundary. They span 0.19 eV, or 12% of the largest.", "with_the_segregation_energy_counted": {"about": "That difference plus the segregation energy is the change in the activation energy of the flux of Mo, while it's dilute and in equilibrium with the perfect crystal. A strongly bound one soon fills its sites, and then gains less.", "easiest_direction_less_the_perfect_crystal_eV": {"r²SCAN": -1.65, "PBEsol": -1.77, "RPBE": -1.57}, "agreement": "The methods agree on the sign. In r²SCAN, PBEsol and RPBE that flux has a lower activation energy along the boundary. They span 0.20 eV, or 11% of the largest."}, "log10_rates": {"about": "The common logarithm of (kT/h) exp(−E/kT), per second, with that activation energy as E. The prefactor is assumed, and entropies and correlation are left out, so it may be off by a few powers of ten.", "at_100_C": {"easiest direction": {"r²SCAN": -30.1, "PBEsol": -32.8, "RPBE": -27.4, "spread": 5.4}, "perfect crystal": {"r²SCAN": -49.6, "PBEsol": -54.1, "RPBE": -46.1, "spread": 8.0}}, "at_400_C": {"easiest direction": {"r²SCAN": -10.7, "PBEsol": -12.2, "RPBE": -9.2, "spread": 3.0}, "perfect crystal": {"r²SCAN": -21.5, "PBEsol": -24.0, "RPBE": -19.6, "spread": 4.4}}}}, "structures": {"of": "Mo in place of Ir, with one Ir vacancy, at the boundary, relaxed in r²SCAN", "cell_A": [[5.4376, 8.1564, 0.0], [-5.4376, 8.1564, 0.0], [0.0, 0.0, 24.9579]], "boundary_at_z_A": 12.48, "symbols": "Ir Ir Ir Ir Ir Ir Ir Ir Ir Ir Ir Ir Ir Ir Ir Ir Ir Ir Ir Ir Ir Ir Ir Ir Ir Ir Ir Ir Ir Ir Ir Ir Ir Ir Ir Ir Ir Ir Ir Ir Ir Ir Ir Ir Ir Ir Ir Ir Ir Ir Ir Ir Ir Ir Ir Ir Ir Ir Ir Ir Ir Ir Ir Ir Ir Ir Ir Ir Ir Ir Ir Ir Ir Ir Ir Ir Ir Ir Ir Ir Ir Ir Ir Ir Ir Ir Ir Ir Ir Ir Ir Ir Ir Ir Ir Ir Ir Ir Ir Ir Ir Ir Ir Ir Ir Ir Ir Ir Ir Ir Ir Ir Ir Ir Ir Ir Ir Ir Ir Ir Ir Ir Ir Ir Ir Ir Ir Ir Ir Ir Ir Ir Ir Ir Ir Ir Ir Ir Ir Ir Ir Ir Ir Ir Ir Ir Ir Ir Ir Ir Mo", "lowest_form_A": [[-0.68, 14.33, 0.55], [-2.04, 8.36, 1.16], [-0.68, 10.69, 1.72], [-2.04, 14.77, 23.24], [-0.68, 12.43, 23.79], [-2.04, 10.25, 24.41], [2.04, 6.18, 0.55], [0.68, 0.2, 1.16], [2.04, 2.53, 1.72], [0.68, 6.61, 23.24], [2.04, 4.28, 23.79], [0.68, 2.1, 24.41], [2.04, 14.33, 0.55], [0.68, 8.36, 1.16], [2.04, 10.69, 1.72], [0.68, 14.77, 23.24], [2.04, 12.43, 23.79], [0.68, 10.25, 24.41], [4.76, 14.33, 0.55], [3.4, 8.36, 1.16], [4.76, 10.69, 1.72], [3.4, 14.77, 23.24], [4.76, 12.43, 23.79], [3.4, 10.25, 24.41], [-2.04, 12.91, 2.41], [-0.67, 15.17, 3.06], [-2.04, 9.29, 3.67], [-0.68, 11.55, 4.31], [-2.04, 13.81, 4.98], [-0.68, 16.1, 5.61], [-2.04, 10.19, 6.25], [-0.68, 12.42, 6.89], [-2.04, 14.72, 7.5], [-0.69, 8.84, 8.18], [-0.68, 13.35, 9.4], [-2.04, 15.65, 10.06], [-0.68, 9.67, 10.75], [-2.04, 12.02, 11.3], [-0.68, 14.21, 11.92], [-2.04, 10.14, 13.01], [-0.68, 16.12, 13.63], [-2.04, 13.79, 14.19], [-0.68, 11.56, 14.87], [-2.04, 9.29, 15.52], [-0.68, 15.18, 16.15], [-2.04, 12.92, 16.77], [-0.68, 10.65, 17.44], [-2.04, 8.37, 18.07], [-0.68, 14.28, 18.71], [-2.04, 12.03, 19.35], [-0.68, 9.75, 19.98], [-2.04, 15.64, 20.65], [-0.68, 13.38, 21.28], [-2.04, 11.1, 21.9], [-0.68, 8.84, 22.55], [0.68, 4.75, 2.39], [2.03, 7.01, 3.06], [0.68, 1.14, 3.68], [2.04, 3.39, 4.31], [0.67, 5.66, 4.96], [2.04, 7.94, 5.61], [0.66, 2.04, 6.26], [2.04, 4.26, 6.9], [0.7, 6.54, 7.49], [2.05, 0.69, 8.18], [0.64, 2.92, 8.81], [2.04, 5.2, 9.41], [0.67, 7.47, 10.07], [2.04, 1.52, 10.74], [0.66, 3.87, 11.29], [2.04, 6.05, 11.92], [0.67, 1.99, 13.01], [2.04, 7.96, 13.63], [0.68, 5.63, 14.19], [2.04, 3.4, 14.87], [0.68, 1.14, 15.52], [2.04, 7.02, 16.15], [0.68, 4.76, 16.77], [2.04, 2.5, 17.44], [0.68, 0.21, 18.07], [2.04, 6.12, 18.71], [0.68, 3.88, 19.35], [2.04, 1.59, 19.98], [0.68, 7.48, 20.65], [2.04, 5.22, 21.28], [0.68, 2.95, 21.9], [2.04, 0.68, 22.55], [0.68, 12.91, 2.39], [2.04, 15.18, 3.05], [0.68, 9.3, 3.68], [2.04, 11.55, 4.31], [0.69, 13.82, 4.96], [2.04, 16.1, 5.61], [0.7, 10.2, 6.26], [2.04, 12.44, 6.89], [0.66, 14.7, 7.49], [2.05, 8.85, 8.18], [0.71, 11.08, 8.81], [2.05, 13.33, 9.4], [0.69, 15.63, 10.07], [2.05, 9.69, 10.74], [0.7, 12.03, 11.29], [2.04, 14.2, 11.92], [0.69, 10.15, 13.01], [2.04, 16.12, 13.63], [0.68, 13.79, 14.19], [2.04, 11.57, 14.87], [0.68, 9.3, 15.52], [2.04, 15.18, 16.15], [0.68, 12.92, 16.77], [2.04, 10.65, 17.44], [0.68, 8.37, 18.07], [2.04, 14.28, 18.71], [0.68, 12.03, 19.35], [2.04, 9.75, 19.98], [0.68, 15.63, 20.65], [2.04, 13.38, 21.28], [0.68, 11.1, 21.9], [2.04, 8.84, 22.55], [3.4, 12.91, 2.4], [4.76, 15.18, 3.05], [3.4, 9.3, 3.69], [4.76, 11.55, 4.31], [3.4, 13.81, 4.98], [4.76, 16.1, 5.61], [3.4, 10.21, 6.28], [4.76, 12.44, 6.89], [3.4, 14.7, 7.51], [4.75, 8.85, 8.18], [4.75, 13.33, 9.4], [3.4, 15.62, 10.07], [4.74, 9.69, 10.74], [3.4, 12.03, 11.25], [4.75, 14.2, 11.92], [3.4, 10.14, 12.98], [4.76, 16.12, 13.63], [3.4, 13.79, 14.2], [4.76, 11.57, 14.87], [3.4, 9.3, 15.51], [4.76, 15.18, 16.15], [3.4, 12.92, 16.77], [4.76, 10.65, 17.44], [3.4, 8.37, 18.07], [4.76, 14.28, 18.71], [3.4, 12.03, 19.35], [4.76, 9.75, 19.98], [3.4, 15.63, 20.65], [4.76, 13.38, 21.28], [3.4, 11.1, 21.9], [4.76, 8.84, 22.55], [-2.04, 11.07, 8.85]], "top_of_the_easiest_route_A": [[-0.68, 14.33, 0.55], [-2.04, 8.36, 1.16], [-0.68, 10.69, 1.72], [-2.04, 14.77, 23.24], [-0.68, 12.43, 23.79], [-2.04, 10.25, 24.41], [2.04, 6.18, 0.55], [0.68, 0.2, 1.16], [2.04, 2.53, 1.72], [0.68, 6.61, 23.24], [2.04, 4.28, 23.79], [0.68, 2.1, 24.41], [2.04, 14.33, 0.55], [0.68, 8.36, 1.16], [2.04, 10.69, 1.72], [0.68, 14.77, 23.24], [2.04, 12.43, 23.79], [0.68, 10.25, 24.41], [4.76, 14.33, 0.55], [3.4, 8.36, 1.16], [4.76, 10.69, 1.72], [3.4, 14.77, 23.24], [4.76, 12.43, 23.79], [3.4, 10.25, 24.41], [-2.04, 12.91, 2.4], [-0.68, 15.17, 3.06], [-2.04, 9.29, 3.7], [-0.68, 11.54, 4.3], [-2.04, 13.81, 4.98], [-0.68, 16.09, 5.61], [-2.04, 10.18, 6.25], [-0.69, 12.42, 6.89], [-2.03, 14.71, 7.5], [-0.68, 8.83, 8.18], [-2.05, 11.09, 8.86], [-0.69, 13.33, 9.44], [-1.99, 15.61, 10.04], [-0.67, 9.69, 10.77], [-0.72, 14.14, 11.91], [-2.06, 10.23, 12.94], [-0.71, 16.08, 13.64], [-2.04, 13.8, 14.18], [-0.69, 11.59, 14.86], [-2.05, 9.32, 15.48], [-0.69, 15.18, 16.15], [-2.05, 12.93, 16.77], [-0.69, 10.67, 17.44], [-2.05, 8.38, 18.06], [-0.69, 14.28, 18.71], [-2.05, 12.04, 19.35], [-0.68, 9.75, 19.97], [-2.04, 15.64, 20.65], [-0.68, 13.38, 21.28], [-2.04, 11.1, 21.9], [-0.68, 8.84, 22.55], [0.68, 4.75, 2.4], [2.04, 7.02, 3.06], [0.68, 1.13, 3.7], [2.04, 3.39, 4.31], [0.68, 5.65, 4.98], [2.04, 7.94, 5.6], [0.7, 2.03, 6.25], [2.05, 4.28, 6.91], [0.69, 6.54, 7.51], [2.05, 0.66, 8.2], [0.7, 2.93, 8.88], [2.05, 5.15, 9.53], [0.65, 7.45, 10.05], [2.04, 1.5, 10.75], [2.09, 6.32, 11.91], [0.63, 1.99, 12.98], [2.02, 8.04, 13.7], [0.69, 5.63, 14.16], [2.03, 3.43, 14.81], [0.67, 1.14, 15.51], [2.03, 7.03, 16.16], [0.67, 4.77, 16.77], [2.03, 2.5, 17.44], [0.67, 0.22, 18.07], [2.03, 6.13, 18.72], [0.68, 3.88, 19.35], [2.04, 1.59, 19.97], [0.68, 7.48, 20.65], [2.03, 5.22, 21.28], [0.68, 2.95, 21.9], [2.04, 0.68, 22.54], [0.68, 12.91, 2.4], [2.04, 15.17, 3.06], [0.68, 9.29, 3.68], [2.04, 11.54, 4.31], [0.68, 13.81, 4.98], [2.04, 16.07, 5.63], [0.68, 10.18, 6.24], [2.04, 12.42, 6.88], [0.68, 14.7, 7.51], [2.05, 8.82, 8.17], [0.67, 11.08, 8.81], [2.04, 13.35, 9.42], [0.69, 15.61, 10.07], [2.04, 9.67, 10.77], [0.69, 12.03, 11.29], [2.05, 14.19, 11.92], [0.64, 10.17, 13.02], [2.03, 16.13, 13.6], [0.68, 13.81, 14.18], [2.03, 11.57, 14.87], [0.64, 9.32, 15.53], [2.03, 15.2, 16.13], [0.68, 12.94, 16.77], [2.03, 10.66, 17.44], [0.67, 8.38, 18.07], [2.03, 14.29, 18.7], [0.67, 12.04, 19.34], [2.04, 9.75, 19.97], [0.68, 15.64, 20.64], [2.04, 13.38, 21.27], [0.68, 11.11, 21.9], [2.04, 8.84, 22.55], [3.4, 12.91, 2.4], [4.76, 15.17, 3.06], [3.4, 9.29, 3.68], [4.76, 11.54, 4.3], [3.4, 13.8, 4.98], [4.77, 16.09, 5.61], [3.41, 10.18, 6.24], [4.78, 12.42, 6.89], [3.41, 14.7, 7.51], [4.77, 8.84, 8.17], [3.42, 11.08, 8.81], [4.79, 13.33, 9.44], [3.41, 15.6, 10.07], [4.74, 9.7, 10.76], [3.39, 12.01, 11.28], [4.83, 14.11, 11.91], [3.41, 10.16, 13.02], [4.76, 16.11, 13.61], [3.4, 13.81, 14.18], [4.75, 11.58, 14.87], [3.4, 9.31, 15.53], [4.75, 15.19, 16.14], [3.39, 12.94, 16.77], [4.76, 10.66, 17.44], [3.39, 8.38, 18.08], [4.75, 14.29, 18.7], [3.39, 12.04, 19.34], [4.75, 9.75, 19.97], [3.4, 15.64, 20.64], [4.75, 13.38, 21.27], [3.4, 11.1, 21.9], [4.76, 8.84, 22.55], [-3.65, 12.08, 11.91]]}, "run_times": ["search for forms and paths on the learned potential PET-MAD, 21 runs (107 to 153 atoms): 1 to 2,182 s each on 8 vCPUs (AMD EPYC, AMD EPYC 9755, Intel Xeon).", "search for forms and paths on the learned potential PET-MAD, 3 runs (151 to 153 atoms): 26 to 3,807 s each on 16 vCPUs (AMD EPYC, AMD EPYC 9755, Intel Xeon).", "force constants on the learned potential PET-MAD, from which DFT's optimiser starts, 22 runs (151 to 153 atoms): 40 to 214 s each on 8 vCPUs (AMD EPYC, AMD EPYC 9755, Intel Xeon).", "r²SCAN relaxations of forms, paths and saddles in the DFT code, 27 runs (151 to 153 atoms): 13 to 289 s each on one H100.", "r²SCAN single point, with a search for lower electronic states, in the DFT code, 25 runs (107 to 153 atoms): 45 to 75 s each on one H100.", "PBEsol stresses of the perfect crystal, for its lattice, in the DFT code (1 atoms): 5 s on 16 vCPUs (AMD EPYC).", "PBEsol single point, with a search for lower electronic states, in the DFT code, 9 runs (151 to 153 atoms): 22 to 33 s each on one H100.", "RPBE stresses of the perfect crystal, for its lattice, in the DFT code (1 atoms): 5 s on 16 vCPUs (AMD EPYC).", "RPBE single point, with a search for lower electronic states, in the DFT code, 9 runs (151 to 153 atoms): 24 to 40 s each on one H100.", "r²SCAN single point, with a search for lower electronic states, in the DFT code, 2 runs (108 to 152 atoms): 49 to 52 s each on one H200.", "PBEsol single point, with a search for lower electronic states, in the DFT code (152 atoms): 20 s on one H200.", "RPBE single point, with a search for lower electronic states, in the DFT code (152 atoms): 25 s on one H200.", "r²SCAN relaxations of forms, paths and saddles in the DFT code, 7 runs (107 to 108 atoms): 246 to 1,227 s each on 8 vCPUs (AMD EPYC, AMD EPYC 9755, Intel Xeon, Intel Xeon Platinum 8488C).", "PBEsol single point, with a search for lower electronic states, in the DFT code, 5 runs (107 to 108 atoms): 201 to 459 s each on 8 vCPUs (AMD EPYC, AMD EPYC 9755).", "RPBE single point, with a search for lower electronic states, in the DFT code, 5 runs (107 to 108 atoms): 217 to 468 s each on 8 vCPUs (AMD EPYC, AMD EPYC 9755, Intel Xeon)."]}